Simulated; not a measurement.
{"formula": "Ni12RhGe3", "space_group": "P4/mmm", "property": "relaxed structure and formation energy", "method": {"name": "r²SCAN", "program": "dft", "known_error": "On magnetic metals in our tests, it missed measured formation enthalpies by 0.08 eV per atom and volumes by 2% on average. Its competing phases and elements may have used any of our builds. Put on one zero, their energies agreed within 0.13 meV per atom in nine of ten, but about one magnetic run in fifty ended in another state."}, "notes": ["A learned potential took the relaxation's first steps, and DFT finished it. No distortion of lower symmetry was looked for, except any that an order of spins or orbitals brings, so the crystal may be unstable against one.", "The hull is built from a list of measured and predicted phases of these elements, in the same method. Most of those were relaxed by a learned potential and then loosely by DFT, which in a few left the potential's cell as it was.", "In our tests the cohesive energies of 22 transition metals missed by 0.4 eV per atom on average, and a compound carries its elements' errors in proportion.", "The states at the Fermi level are averaged over about 0.1 eV.", "A label such as Ni1 counts that element's sites, in the structure's order.", "The formation energy is relative to ferromagnetic fcc Ni, fcc Rh and diamond Ge.", "Our list of phases has no other structure of this formula, so none was compared.", "The calculation leaves out spin–orbit coupling, which is strong on Rh, and can change or remove the moments, and with them the order and any gap.", "r²SCAN can give a metal moments that are too large, or that the real one lacks, and can choose the wrong order."], "caution": "Some of these results are doubtful; see the notes after them.", "structure": {"cell": {"a": 3.553, "c": 14.166}, "sites": [["Ni", "1a", 0, 0, 0], ["Ni", "1b", 0, 0, 0.5], ["Ni", "2g", 0, 0, 0.2522], ["Ni", "4i", 0, 0.5, 0.1272], ["Ni", "4i", 0, 0.5, 0.3759], ["Rh", "1c", 0.5, 0.5, 0], ["Ge", "1d", 0.5, 0.5, 0.5], ["Ge", "2h", 0.5, 0.5, 0.2524]], "relaxed_in": "r²SCAN", "before_relaxation": {"source": "a calculated one from the Alexandria database", "space_group": "P4/mmm", "cell": {"a": 3.592, "c": 14.312}, "sites": [["Ni", "1a", 0, 0, 0], ["Ni", "1b", 0, 0, 0.5], ["Ni", "2g", 0, 0, 0.2514], ["Ni", "4i", 0, 0.5, 0.1274], ["Ni", "4i", 0, 0.5, 0.3754], ["Rh", "1c", 0.5, 0.5, 0], ["Ge", "1d", 0.5, 0.5, 0.5], ["Ge", "2h", 0.5, 0.5, 0.2516]]}}, "values": {"formation_energy_eV_per_atom": -0.154, "energy_above_hull_meV_per_atom": 48, "cohesive_energy_eV_per_atom": 4.71, "band_gap_eV": 0.0, "states_at_fermi_level_per_eV_per_atom": 0.77, "unenhanced_sommerfeld_coefficient_mJ_per_K2_per_mol_of_atoms": 1.82, "density_g_per_cm3": 9.52, "volume_Å3_per_atom": 11.18, "magnetic_order": "ferromagnetic", "kind_of_order_is_decided_in_this_method": false, "net_moment_μB_per_formula_unit": 5.07, "dimensions_of_bonding": 3, "is_polar": false, "nearest_neighbours_Å": {"Ni–Ge": 2.49, "Ni–Ni": 2.5, "Ni–Rh": 2.51}, "neighbours": {"Ni1": "4 Rh at 2.51 Å and 8 Ni at 2.53 Å [cuboctahedron]", "Ni2, Ni3 and Ni5": "8 Ni at 2.50 to 2.51 Å and 4 Ge at 2.49 to 2.51 Å [cuboctahedron]", "Ni4": "8 Ni (6 at 2.51 and 2 at 2.53 Å), 2 Ge at 2.51 Å and 2 Rh at 2.53 Å [cuboctahedron]", "Rh": "12 Ni (4 at 2.51 and 8 at 2.53 Å) [cuboctahedron]", "Ge1 and Ge2": "12 Ni at 2.49 to 2.51 Å [cuboctahedron]"}, "shortest_distances_of_other_pairs_Å": {"Ge–Ge": 3.51, "Rh–Rh": 3.55, "Rh–Ge": 3.58}, "lowest_mixture_of_other_formulas": [{"formula": "Ni3Ge", "space_group": "Pm-3m", "share_of_atoms": 0.5, "formation_energy_eV_per_atom": -0.244, "structure_is_from": "the Materials Project"}, {"formula": "Ni", "share_of_atoms": 0.312}, {"formula": "NiRhGe", "space_group": "Pnma", "share_of_atoms": 0.188, "formation_energy_eV_per_atom": -0.426, "structure_is_from": "OQMD"}], "energy_above_that_mixture_meV_per_atom": 48}, "notes_on_the_results": {"notes": ["The relaxed crystal is itself among the listed phases, one from Alexandria.", "The magnetic order is undecided, since the lowest states are too close to rank with confidence."]}, "run_times": {"relaxation_and_ground_state": ["The learned potential PET-OMat, first guess at the structure, which DFT may not use (16 atoms): 10 s on 4 vCPUs (Intel Xeon).", "r²SCAN single point, 12 runs (16 atoms): from 19 s (196 k-points, light settings) to 2.2 min (196 k-points, spin-polarised, light settings) on 4 vCPUs (Intel Xeon), summing to 13 min.", "r²SCAN single point, 18 runs (spin-polarised): from 24 s (16 atoms, 196 k-points, light settings) to 3.1 min (32 atoms, 128 k-points, light settings) on 16 vCPUs, summing to 21 min.", "r²SCAN relaxation (16 atoms, 256 k-points, spin-polarised, 5 steps): 32 s on 16 vCPUs (Intel Xeon).", "r²SCAN single point (32 atoms, 100 k-points, spin-polarised, light settings): 10 min on 16 vCPUs (Intel Xeon).", "r²SCAN single point with band energies (16 atoms, 1,352 k-points, bands at 141 k-points, spin-polarised): 1.7 min on 16 vCPUs (Intel Xeon).", "Together these used 9.6 vCPU-hours."]}}